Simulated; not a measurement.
{"formula": "Zr5Fe4Pd", "space_group": "P4/mmm", "property": "magnetic ground state among collinear orders", "method": {"name": "r²SCAN", "program": "dft", "known_error": "On metals of V to Ni other than oxides and halides in our tests, it told rightly whether a magnet has a net moment or is an antiferromagnet in 82 of 96, made strong magnets' net moments 14% too large on average, and gave moments to 13 of 22 that have no magnetic order. Its competing phases and elements may have used any of our builds. Put on one zero, their energies agreed within 0.13 meV per atom in nine of ten, but about one magnetic run in fifty ended in another state."}, "notes": ["The moments are spins alone, and a site's is that within a sphere whose radius is about 0.4 of its atom's shortest bond.", "A label such as Zr1 counts that element's sites, in the structure's order.", "r²SCAN puts the magnetic metals Cr, Fe and Co too low in energy beside many of their compounds, so one that has been made can seem unstable, most of all where that element is among its competing phases.", "Plain r²SCAN's moments in the antiferromagnetic metals that we tested were about right where the measured ones are large, but 1 to 2 μB too high where those are about 2 μB or less. Plain r²SCAN also gives moments, small or large, to many metals that have no magnetic order."], "caution": "Some of these results are doubtful; see the notes after them.", "structure": {"cell": {"a": 3.23, "c": 16.358}, "sites": [["Zr", "1a", 0, 0, 0], ["Zr", "2g", 0, 0, 0.1971], ["Zr", "2g", 0, 0, 0.3906], ["Fe", "2h", 0.5, 0.5, 0.0983], ["Fe", "2h", 0.5, 0.5, 0.2986], ["Pd", "1d", 0.5, 0.5, 0.5]], "relaxed_in": "r²SCAN", "starting_structure": "a calculated one from the Alexandria database"}, "values": {"magnetic_order": "antiferromagnetic", "kind_of_order_is_decided_in_this_method": false, "net_moment_μB_per_formula_unit": 0.0, "site_moments_μB": {"Zr1": [0.6, -0.6], "Zr2": [0.56, -0.56], "Zr3": [0.35, -0.35], "Fe1": [2.05, -2.05], "Fe2": [1.87, -1.87]}, "list_of_orders": [{"order": "parallel spins on Fe1 and Fe2 with Zr1 and Zr2 opposed", "energy_meV_per_magnetic_atom": 0}, {"order": "the ground state's order (spins opposed in none of the Fe1–Fe1 pairs at 3.22 Å, none of the Fe1–Fe2 pairs at 3.28 Å and 1/5 of the Fe2–Fe2 pairs at 6.49 Å)", "energy_meV_per_magnetic_atom": 0.1}, {"order": "spins opposed in all of the Fe1–Fe1 pairs at 3.22 Å, none of the Fe1–Fe2 pairs at 3.28 Å and none of the Fe2–Fe2 pairs at 6.49 Å", "energy_meV_per_magnetic_atom": 15.6}]}, "ground_state": {"method": "r²SCAN", "program": "dft", "energy_above_hull_meV_per_atom": 103}, "notes_on_the_results": {"notes": ["By their coarse meshes of k-points, the list's energies can be several meV off.", "The magnetic order is undecided, since the lowest states are too close to rank with confidence. One of them has a net moment of 3.4 μB per formula unit, and the values are for another. Spins are parallel out to 6.49 Å, and opposed in all of the Fe2–Fe2 pairs at 6.59 Å and in none of the Fe1–Fe1 pairs at 7.22 Å.", "This is the lowest state found from 35 collinear starts. The list's distances and energies, per Fe, are from rougher runs with fewer k-points, on the structure relaxed from parallel spins. With the two compared states relaxed and with the full k-points, this state lies 0.3 meV per Fe below the state whose large Fe spins are parallel. The list leaves out further states, from +22 up."]}}